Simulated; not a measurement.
{"material": "amorphous Si₆₀C₂₂N₁₈ at 2.381 g/cm³", "family": "covalent amorphous films", "design": {"base": "Si", "second": "C", "second_percent": 22, "third": "N", "third_percent": 18, "fourth": null, "fourth_percent": 0, "packing": 91}, "nominal_atomic_percent": {"C": 22.0, "N": 18.0, "Si": 60.0}, "method": "One cell of this glass, which learned potentials quenched from the melt and DFT then relaxed. One cell's values scatter about the glass's. Springs hindered gas molecules from forming while it was hot, and where there is Si they also hinder any O from bonding to C or H. The density is an input. So fast a quench leaves far more dangling bonds than a real film has, and the composition may really crystallise or unmix. VASP then calculated the cells in r²SCAN+rVV10 at one k-point, without spin. A cell counts as relaxed if no force is over 0.15 eV/Å. A learned potential proposes how the ions follow a strain or a field, and directions in which it slides are pinned. That can leave one cell's modulus a fifth too high. The moduli are Voigt's averages, an upper bound. Neighbours are counted within 0.4 Å of the sum of their covalent radii but not across four-membered rings, and their means are over the atoms other than hydrogen. The mean bond length averages each kind of bond's median, and leaves out bonds to hydrogen. The formation energy is from the elements' crystals and molecules, whose runs had their own cutoff and k-meshes, with no correction. The electrons' responses are plain r²SCAN's. The spectrum is of independent electrons on a finer mesh, with the empty bands raised by HSE06's shift. The index is at 633 nm, from ε∞ in a finite field, with that spectrum's dispersion. A defect's absorption can pull a cell's index below √ε∞.", "check_against_measurements": {"summary": "Against measurements on deposited films, at their measured densities, this method's mean error, and its root-mean-square error in a change, were: Young's modulus 15% high and 31% (9 cases, and 4 with no value); index 31% high and 76% (10 cases, and 7 with no value); dielectric constant κ 4% low and 23% (13 cases, and 1 with no value). Over amorphous materials of all sorts, they were 1% high and 2% for 50 bond lengths, and 1% high and 13% for 53 coordination numbers. The index did no better than predicting no change. No formation energy or thermal conductivity was compared.", "properties": {"Young's modulus": {"bar": "missed, with an error in a change of 31%, against a bar of 22% and 143% for predicting no change", "least_change_taken_as_resolved": "37%"}, "dielectric constant κ": {"bar": "missed, with an error in a change of 23%, against a bar of 15% and 40% for predicting no change", "least_change_taken_as_resolved": "27%"}, "mean bond length": {"bar": "missed, with an error in a change of 2.7% among films, against a bar of 2% and 22% for predicting no change", "least_change_taken_as_resolved": "4%"}, "mean coordination number": {"bar": "missed, with an error in a change of 13% (15% among films), against a bar of 10% and 69% for predicting no change", "least_change_taken_as_resolved": "17%"}}, "failed": {"refractive index": "an error in a change of 76%, against a bar of 3.5% and 18% for predicting no change"}}, "atoms_in_the_cell": {"C": 22, "N": 18, "Si": 60}, "density_g_per_cm3": 2.381, "youngs_modulus_gpa": 154.035, "mean_coordination": 3.76, "mean_bond_length_angstrom": 2.011, "formation_energy_ev_per_atom": -0.047, "pressure_gpa": -7.85, "static_dielectric_constant": 11.984, "refractive_index": 3.255, "bulk_modulus_gpa": 70.241, "shear_modulus_gpa": 67.886, "electronic_dielectric_constant": 8.276, "hse06_gap_between_levels_at_gamma_ev": 1.136, "failures": [], "structure_from_the_learned_potential": {"cubic_cell_side_angstrom": 11.536, "positions_angstrom": {"C": [[0.685, 7.656, 1.45], [10.179, 0.957, 2.722], [7.094, 1.297, 3.732], [2.646, 5.643, 3.149], [6.166, 0.895, 1.097], [11.127, 8.31, 9.89], [2.508, 8.968, 3.586], [6.633, 9.068, 5.981], [3.872, 7.704, 1.402], [0.151, 10.711, 0.624], [9.139, 11.11, 5.435], [3.281, 10.801, 1.052], [5.474, 9.962, 3.078], [2.855, 7.322, 6.409], [9.267, 0.893, 11.162], [9.543, 8.087, 5.545], [8.236, 10.289, 2.554], [1.696, 0.66, 3.606], [0.614, 10.248, 6.085], [8.251, 3.123, 1.473], [7.46, 7.296, 3.165], [10.909, 0.253, 8.549]], "N": [[9.993, 5.596, 4.952], [0.561, 7.275, 4.538], [0.415, 2.097, 0.706], [9.745, 8.476, 1.162], [4.853, 7.064, 4.588], [0.176, 3.34, 3.504], [11.141, 9.852, 3.342], [11.104, 1.471, 5.477], [10.878, 5.768, 10.182], [4.949, 11.231, 10.132], [0.131, 7.237, 7.297], [1.113, 4.869, 5.666], [9.641, 9.381, 7.651], [4.07, 1.65, 3.043], [3.255, 1.684, 0.408], [7.294, 6.256, 6.022], [9.331, 5.996, 7.888], [9.513, 6.039, 1.053]], "Si": [[6.746, 11.387, 2.587], [9.233, 7.17, 2.314], [6.311, 0.912, 7.456], [5.696, 2.06, 2.616], [0.076, 1.595, 3.811], [3.799, 9.426, 2.197], [6.916, 8.915, 2.468], [2.236, 7.174, 0.473], [1.651, 2.076, 10.947], [2.23, 10.7, 7.256], [9.031, 6.376, 6.213], [7.804, 1.005, 5.531], [10.725, 6.781, 8.753], [4.296, 6.457, 2.843], [5.259, 10.061, 5.066], [3.383, 3.501, 0.054], [8.535, 9.493, 6.175], [9.911, 4.271, 10.192], [10.407, 7.163, 4.248], [8.071, 4.951, 8.765], [10.812, 0.058, 6.448], [3.146, 8.554, 7.917], [1.131, 10.285, 4.175], [8.733, 2.152, 3.108], [10.686, 7.093, 0.02], [9.638, 2.567, 5.452], [4.611, 0.284, 0.091], [10.776, 0.732, 0.902], [11.118, 4.285, 4.955], [6.428, 6.072, 2.175], [10.937, 8.709, 6.64], [1.22, 0.314, 9.201], [1.635, 8.403, 10.028], [4.184, 0.395, 6.231], [0.179, 3.607, 1.715], [6.57, 3.938, 1.564], [2.129, 4.944, 1.408], [5.287, 6.917, 0.325], [9.683, 10.874, 3.56], [9.755, 1.647, 9.454], [8.449, 10.804, 10.46], [11.305, 9.302, 1.649], [1.548, 7.341, 3.138], [7.513, 2.482, 8.946], [2.599, 4.445, 4.751], [2.88, 0.814, 2.043], [4.174, 5.983, 6.031], [6.285, 6.21, 7.513], [1.72, 10.487, 11.281], [5.395, 4.586, 11.075], [7.686, 1.824, 0.131], [6.251, 10.746, 9.207], [5.778, 8.653, 7.799], [1.157, 6.598, 6.055], [3.615, 8.416, 5.044], [3.092, 1.779, 4.507], [8.373, 9.542, 0.83], [6.655, 7.422, 4.916], [10.199, 9.955, 9.194], [9.626, 4.292, 0.921]]}}, "structure_relaxed_by_dft": {"cubic_cell_side_angstrom": 11.536, "positions_angstrom": {"C": [[0.678, 7.656, 1.453], [10.185, 0.964, 2.703], [7.078, 1.295, 3.733], [2.636, 5.634, 3.157], [6.148, 0.901, 1.093], [11.149, 8.329, 9.873], [2.506, 8.97, 3.58], [6.629, 9.079, 5.988], [3.864, 7.686, 1.378], [0.141, 10.709, 0.604], [9.144, 11.123, 5.435], [3.278, 10.791, 1.033], [5.464, 9.959, 3.079], [2.87, 7.331, 6.406], [9.256, 0.874, 11.163], [9.554, 8.094, 5.536], [8.238, 10.303, 2.566], [1.698, 0.658, 3.603], [0.621, 10.255, 6.087], [8.23, 3.118, 1.452], [7.489, 7.317, 3.208], [10.892, 0.266, 8.539]], "N": [[10.007, 5.604, 4.963], [0.563, 7.266, 4.542], [0.406, 2.109, 0.687], [9.747, 8.48, 1.179], [4.863, 7.068, 4.557], [0.187, 3.344, 3.501], [11.145, 9.862, 3.345], [11.096, 1.485, 5.464], [10.888, 5.788, 10.184], [4.939, 11.245, 10.111], [0.138, 7.238, 7.296], [1.122, 4.861, 5.674], [9.65, 9.364, 7.646], [4.058, 1.647, 3.021], [3.222, 1.696, 0.395], [7.314, 6.267, 6.025], [9.333, 6.007, 7.899], [9.517, 6.033, 1.056]], "Si": [[6.734, 11.386, 2.581], [9.259, 7.172, 2.316], [6.317, 0.915, 7.452], [5.688, 2.053, 2.603], [0.08, 1.595, 3.797], [3.797, 9.428, 2.191], [6.938, 8.934, 2.496], [2.205, 7.153, 0.457], [1.658, 2.094, 10.929], [2.231, 10.718, 7.256], [9.052, 6.391, 6.218], [7.803, 1.004, 5.521], [10.74, 6.8, 8.752], [4.285, 6.436, 2.88], [5.256, 10.072, 5.056], [3.343, 3.535, 0.052], [8.553, 9.502, 6.177], [9.918, 4.282, 10.173], [10.414, 7.165, 4.253], [8.078, 4.94, 8.743], [10.814, 0.069, 6.449], [3.151, 8.571, 7.919], [1.133, 10.293, 4.176], [8.731, 2.145, 3.068], [10.707, 7.084, 0.037], [9.637, 2.573, 5.432], [4.607, 0.27, 0.089], [10.77, 0.723, 0.882], [11.125, 4.281, 4.953], [6.52, 6.064, 2.265], [10.955, 8.718, 6.627], [1.211, 0.307, 9.228], [1.624, 8.405, 10.036], [4.174, 0.408, 6.216], [0.162, 3.603, 1.711], [6.563, 3.952, 1.589], [2.105, 4.927, 1.416], [5.223, 6.678, 0.54], [9.692, 10.888, 3.555], [9.731, 1.638, 9.445], [8.454, 10.782, 10.459], [11.316, 9.319, 1.649], [1.54, 7.353, 3.138], [7.47, 2.474, 9.012], [2.597, 4.44, 4.751], [2.865, 0.809, 2.016], [4.183, 5.98, 6.035], [6.297, 6.235, 7.503], [1.708, 10.479, 11.252], [5.433, 4.538, 11.05], [7.677, 1.803, 0.112], [6.257, 10.773, 9.194], [5.781, 8.669, 7.817], [1.166, 6.595, 6.057], [3.606, 8.426, 5.035], [3.094, 1.764, 4.485], [8.359, 9.54, 0.855], [6.681, 7.442, 4.934], [10.203, 9.968, 9.188], [9.611, 4.281, 0.912]]}}, "run_times": ["melt and quenches on learned NEPs in LAMMPS, and an anneal on PET-MAD-S 1.6, 6 runs (100 atoms): 5,688 to 6,465 s each on 4 vCPUs (AMD EPYC).", "r²SCAN+rVV10 relaxation in VASP, 6 runs (100 atoms): 619 to 905 s each on 16 vCPUs (AMD EPYC, Intel Xeon).", "r²SCAN response to a field in VASP, 4 runs (100 atoms): 796 to 2,638 s each on 16 vCPUs (AMD EPYC, Intel Xeon).", "r²SCAN+rVV10 force constants in VASP, 3 runs (100 atoms): 655 to 815 s each on 16 vCPUs (AMD EPYC).", "r²SCAN+rVV10 elastic constants in VASP, 6 runs (100 atoms): 596 to 1,571 s each on 16 vCPUs (AMD EPYC, Intel Xeon).", "HSE06 levels in VASP, 4 runs (100 atoms): 110 to 154 s each on 16 vCPUs (AMD EPYC).", "r²SCAN optical spectrum in VASP, 4 runs (100 atoms): 409 to 706 s each on 16 vCPUs (AMD EPYC).", "r²SCAN response to a field in VASP (again, by damped steps, as the Born charges had missed their sum rule), with no result: 9,314 s on 16 vCPUs (AMD EPYC).", "r²SCAN response to a field in VASP (again, by damped steps, as the Born charges had missed their sum rule), 2 runs (100 atoms): 2,501 to 6,761 s each on 16 vCPUs (AMD EPYC)."]}